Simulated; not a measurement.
{"formula": "K2OsCdH6", "space_group": "P-3m1", "property": "Mössbauer parameters", "of": {"nucleus": "189Os"}, "method": {"name": "r²SCAN", "program": "dft", "known_error": "These runs use's own PAW data, which differ from the ground state's."}, "notes": ["The parameters are for atoms at rest. Velocities are for the γ ray of 36.2 keV. The coupling is eQVzz, for the ground level's tabulated quadrupole moment Q of +860 mb (Stone, IAEA, INDC(NDS)-0833, 2021).", "The isomer shift is against a source of ¹⁸⁹Ir, from the density at the nucleus by a straight line that is fitted to the measured shifts of 5 sites. So few sites, none of them in an alloy, make the known error itself unsure, and three of them are complex ions, which we calculated in salts of our own choice. We haven't compared this nucleus's calculated couplings with measured ones.", "Spin–orbit coupling is left out, which can move the gradients at and beside Os. In our tests it moved some heavy elements' by next to nothing, and Bi's in Bi₂Se₃ by over half.", "The remaining notes are on the crystal's structure and ground state.", "The gap in r²SCAN is typically 20 to 30% too narrow, by our tests."], "values": {"sites": {"Os": {"isomer_shift_mm_per_s": 0.53, "quadrupole_coupling_mm_per_s": 13.19, "Vzz_1e21_V_per_m2": 18.5, "asymmetry": 0, "Vzz_axis": "along c"}}}, "structure": {"cell": {"a": 5.893, "c": 5.222}, "sites": [["K", "2d", "1/3", "2/3", 0.1932], ["Os", "1a", 0, 0, 0], ["Cd", "1b", 0, 0, 0.5], ["H", "6i", 0.1443, 0.8557, 0.8296]], "relaxed_in": "r²SCAN", "starting_structure": "a calculated one from the Alexandria database"}, "ground_state": {"method": "r²SCAN", "program": "dft", "energy_above_hull_meV_per_atom": 6, "magnetic_order": "none"}, "notes_on_the_results": {"notes": ["By Löwdin's projections in the DFT code, Os's d orbitals hold 7.56 electrons, and dxy + dx²−y² − (dxz + dyz)/2 − dz² is +0.13, with z along the axis of Vzz. These counts move charge from anions to cations, so they compare only between sites with like neighbours, and to about 0.03 electron. A positive imbalance makes Vzz more positive, but uneven p orbitals, which aren't counted, often outweigh it."]}, "run_times": {"this_property": ["r²SCAN single point with electric field gradients (10 atoms, 336 k-points): 9 s on 4 vCPUs (Intel Xeon).", "r²SCAN single point (10 atoms, 336 k-points): 5 s on 4 vCPUs (AMD EPYC).", "Together these used 56 vCPU-seconds."]}}